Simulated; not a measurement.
{"formula": "Ag8SnSe6", "space_group": "Pmn2_1", "property": "relaxed structure and ground state", "method": {"name": "r²SCAN", "program": "VASP 6.6.1", "in_general": "The crystal is relaxed with density functional theory in VASP, a plane-wave PAW code, using r²SCAN, a meta-GGA functional, with spin. DFT starts from a learned potential's guess (PET-MAD or PET-OMat) where that lies near the starting structure, and from the starting structure too where the guess goes far. A few collinear magnetic orders are tried wherever a moment survives, and the relaxation keeps the starting symmetry unless such an order lowers it. All this is at 0 K, for perfectly ordered crystals, without zero-point energy, spin–orbit coupling, a Hubbard U or long-range dispersion forces. VASP gives the energies, forces and stresses, and our own optimiser moves the atoms and the cell, with the stress corrected for the finite cutoff."}, "values": {"volume_Å3_per_atom": 23.27, "density_g_per_cm3": 6.92, "formation_energy_eV_per_atom": -0.21, "cohesive_energy_eV_per_atom": 2.97, "band_gap_eV": 0.36, "least_direct_gap_eV": 0.36, "magnetic_order": "none"}, "structure": {"cell": {"a": 8.067, "b": 7.845, "c": 11.031}, "sites": [["Ag", "2a", 0, 0.1212, 0], ["Ag", "2a", 0, 0.2084, 0.4288], ["Ag", "4b", 0.2194, 0.6657, 0.0979], ["Ag", "4b", 0.2128, 0.6124, 0.8249], ["Ag", "4b", 0.1923, 0.0329, 0.2225], ["Sn", "2a", 0, 0.7487, 0.4756], ["Se", "2a", 0, 0.3117, 0.2035], ["Se", "2a", 0, 0.5011, 0.6235], ["Se", "2a", 0, 0.7902, 0.9572], ["Se", "2a", 0, 1.0054, 0.6134], ["Se", "4b", 0.2406, 0.254, 0.8485]], "relaxed_in": "r²SCAN", "starting_structure": "a measured one from the Crystallography Open Database", "before_relaxation": {"space_group": "Pmn2_1", "cell": {"a": 7.917, "b": 7.822, "c": 11.045}, "sites": [["Ag", "2a", 0, 0.1106, 0], ["Ag", "2a", 0, 0.2229, 0.4368], ["Ag", "4b", 0.1839, 0.6562, 0.1106], ["Ag", "4b", 0.2044, 0.6023, 0.8099], ["Ag", "4b", 0.2058, 0.0287, 0.2284], ["Sn", "2a", 0, 0.7501, 0.4726], ["Se", "2a", 0, 0.303, 0.1999], ["Se", "2a", 0, 0.497, 0.6628], ["Se", "2a", 0, 0.784, 0.9569], ["Se", "2a", 0, 0.992, 0.6109], ["Se", "4b", 0.2387, 0.2485, 0.8506]]}}, "measured": ["Measured at an unlisted temperature: a = 7.917 Å, b = 7.822 Å and c = 11.045 Å (Gulay et al., Journal of Alloys and Compounds, 2002; COD 1509989). The relaxed volume is 2.1% larger. In the measured cell, the relaxed fractional coordinates put the farthest atom 0.40 Å from its measured place. One Ag atom's nearest neighbours in the measured crystal include Se at 2.44 Å, and in the relaxed one those two lie 2.94 Å apart."], "notes_on_the_results": {"notes": ["Relaxed Ag₈SnSe₆: space group Pmn2_1, 30 atoms in the primitive cell, 23.27 Å³ per atom, 6.92 g/cm³", "Neighbours: Ag1 has 4 Se (1 at 2.64, 1 at 2.70 and 2 at 2.76 Å) and 2 Ag at 2.99 Å [AgSe₄, with angles of 89, 105, 107 and 134°]. Ag2 has 3 Se (1 at 2.59, 1 at 2.61 and 1 at 3.14 Å, the nearest two 160° apart) and 6 Ag (2 at 2.94, 2 at 3.08 and 2 at 3.10 Å). Ag3 has 5 Se (3 at 2.55 to 2.85 and 2 at 3.44 to 3.49 Å) and 4 Ag at 3.04 to 3.37 Å. Ag4 has 4 Se at 2.65 to 2.94 Å and 5 Ag at 2.94 to 3.43 Å. Ag5 has 3 Se (1 at 2.69, 1 at 2.70 and 1 at 2.78 Å) and 5 Ag at 2.99 to 3.20 Å. Sn has 4 Se (3 at 2.52 and 1 at 2.54 Å) [SnSe₄ tetrahedron, angles 103 to 112°]. Se1 has 8 Ag (6 at 2.61 to 2.74 and 2 at 3.49 Å). Se2 has 1 Sn at 2.54 Å and 5 Ag (2 at 2.63, 2 at 2.94 and 1 at 3.14 Å). Se3 has 5 Ag (2 at 2.55, 1 at 2.64 and 2 at 2.65 Å). Se4 has 1 Sn at 2.52 Å and 5 Ag (1 at 2.59, 2 at 2.78 and 2 at 3.44 Å). Se5 has 1 Sn at 2.52 Å and 4 Ag at 2.70 to 2.85 Å. The shortest Ag–Sn distance is 3.64 Å.", "DFT ends in this structure both from the starting structure and from a learned potential's guess.", "Formation energy: −0.210 eV per atom, from fcc Ag (space group Fm-3m), grey Sn (space group Fd-3m) and trigonal Se (space group P3_121).", "Magnetism: no moments survive from a start with parallel spins.", "Band gap (r²SCAN): 0.36 eV, direct, at Γ."]}, "run_times": {"this_calculation": ["The learned potential PET-MAD, first guess at the structure, which DFT may not use (30 atoms): 13 s on 4 vCPUs (AMD EPYC).", "VASP, r²SCAN single point, 6 runs (30 atoms): from 9.3 min (36 k-points) to 16 min (32 k-points) on 16 vCPUs, summing to 72 min.", "The learned potential PET-OMat, finite-difference Hessian to precondition DFT's relaxation, 3 runs (30 atoms): 13 to 15 s each on 4 vCPUs (AMD EPYC), summing to 42 s.", "VASP, r²SCAN relaxation, 3 runs (30 atoms): from 30 min (3×3×3 k-mesh, 4 steps) to 97 min (3×3×3 k-mesh, 13 steps) on 16 vCPUs, summing to 3.6 h.", "VASP, r²SCAN single point with band energies (30 atoms, 36 k-points, bands at 76 k-points): 50 min on 16 vCPUs (Intel Xeon).", "Together these used 90 vCPU-hours."]}}